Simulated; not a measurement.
{"formula": "Mg6CdZnO8", "space_group": "P4/mmm", "property": "large polarons", "method": {"name": "r²SCAN, by Fröhlich's model and Feynman's solution of it, from the band masses, the Born charges and the vibrations at Γ", "program": "dft", "known_error": "In our tests on six simple semiconductors and halides, the electrons' coupling lay within 20% of the value that follows from measurements in five (listed by Devreese, arXiv:cond-mat/0004497) and was half of it in CuCl (whose measured phonon we took from memory), and holes, edges of d or f bands and compounds of Pb, Bi or Po weren't tested."}, "notes": ["Masses are in electron masses, at the polar phonons' energy from each band edge, and α is the Fröhlich coupling. The model leaves out short-range forces, which can trap a carrier whatever its α.", "The remaining notes are on the crystal's structure and ground state.", "The gap of an oxide of Zn, Cd, In or tetravalent Sn in r²SCAN is often half the real one."], "values": {"electron_frohlich_coupling": 1.71, "electron_polaron_binding_meV": 131, "electron_polaron_mass_m_e": 0.47, "hole_frohlich_coupling": null, "hole_polaron_binding_meV": null, "hole_polaron_mass_m_e": null, "mean_longitudinal_polar_phonon_meV": 75}, "structure": {"cell": {"a": 4.311, "c": 8.585}, "sites": [["Mg", "1a", 0, 0, 0], ["Mg", "1c", 0.5, 0.5, 0], ["Mg", "4i", 0, 0.5, 0.2446], ["Cd", "1b", 0, 0, 0.5], ["Zn", "1d", 0.5, 0.5, 0.5], ["O", "2e", 0, 0.5, 0.5], ["O", "2f", 0, 0.5, 0], ["O", "2g", 0, 0, 0.2336], ["O", "2h", 0.5, 0.5, 0.2478]], "relaxed_in": "r²SCAN", "starting_structure": "a calculated one from the Alexandria database"}, "ground_state": {"method": "r²SCAN", "program": "dft", "energy_above_hull_meV_per_atom": 77, "magnetic_order": "none"}, "notes_on_the_results": {"notes": ["ε∞ is 3.50 and ε₀ is 14.3, and 1/ε∞ − 1/ε₀, as a mean over directions, is 0.216. The longitudinal polar modes that screen most lie between 62 and 87 meV.", "Electrons: the conductivity mass is 0.34, and α uses ⟨√m⟩² = 0.34. Summed over the polar modes, α is 1.71, and with a mean phonon of 75 meV the length √(ħ/2mω) is 12.2 Å. The polaron is bound by 131 meV, and its mass is 0.47.", "Holes: the conductivity mass is 0.70, and α uses ⟨√m⟩² = 0.93. Summed over the polar modes, α is 2.83, and with a mean phonon of 75 meV the length √(ħ/2mω) is 7.4 Å. The polaron is bound by 222 meV, and its mass is 1.9. With the band's anisotropy, the coupling is taken to add to the polaron's mass as α = 4.16 would in a round band. By direction and band, the masses run from about 0.43 to 15 or more, so one mass stands for them only roughly. None of these numbers for the holes counts as a value, since in r²SCAN another valley, or a flat stretch of the band, lies within 0.05 eV of their edge, and the model leaves that out."]}, "run_times": {"this_property": ["r²SCAN DFPT Γ-point phonons, permittivity and Born charges with their ground state (16 atoms, 64 k-points, further k-points of its own for the field's response): 28 s on 16 vCPUs (AMD EPYC).", "r²SCAN single point with band energies, 4 runs (16 atoms, 64 k-points): from 6 s (bands at 3 k-points) to 16 s (bands at 49 k-points) on 4 vCPUs (AMD EPYC), summing to 41 s.", "Together these used 10 vCPU-minutes."]}}